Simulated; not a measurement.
{"formula": "LiTlNpF6", "space_group": "P-31c", "property": "refractive index and optical absorption", "method": {"name": "r²SCAN by independent particles, moved to HSE06's gap, without excitons, local fields, phonons or spin–orbit coupling", "program": "dft", "known_error": "We have no test on magnets, and in our tests on 54 other crystals with direct gaps over 1.2 eV, it missed the refractive index measured below the gap by 3% on average."}, "notes": ["Spin–orbit coupling, which is left out, splits a partly filled f shell, and may change the gap and this spectrum markedly.", "The onsets share the error of HSE06's gap. We have no test on such magnets, and in our tests on four magnetic dioxides of actinides HSE06 missed the measured gap by 0.3 eV on average.", "The remaining notes are on the crystal's structure and ground state.", "A partly filled 5f shell has several states in r²SCAN, and a calculation can end in one that is up to 0.1 eV per atom above the lowest, with another gap and another ranking of the magnetic orders.", "The ground state's moments on neptunium are the spins alone, without the orbital moments that spin–orbit coupling brings. The real moments on neptunium, and their order, may be quite different, or they may vanish.", "r²SCAN puts the filled 5f levels of neptunium too high and the empty ones too low, so the real gap may be much wider than r²SCAN's, as it was by 1.5 to 2 eV in our tests of three dioxides.", "With spin–orbit coupling a gap in r²SCAN is usually too narrow, so it needn't be nearer the real one than the gap without.", "r²SCAN can choose the wrong magnetic order, or give one to a crystal that really has none."], "caution": "Some of these results are doubtful; see the notes after them.", "values": {"refractive_index_at_long_wavelengths": 1.54, "electronic_permittivity": 2.36, "refractive_index_at_589_nm": 1.55, "refractive_index_at_589_nm_by_polarisation": {"across c": 1.55, "along c": 1.54}, "birefringence_at_long_wavelengths": 0.015, "birefringence_at_589_nm": 0.015, "abbe_number": 58, "onset_of_direct_absorption_at_1_per_μm_eV": 6.2, "onset_above_band_gap_eV": 2.03, "onset_of_direct_absorption_at_10_per_μm_eV": 8.06, "direct_absorption_at_589_nm_per_μm": 0, "efficiency_of_an_ideal_solar_cell_0.5_μm_thick_by_direct_absorption_percent": 0.0}, "structure": {"cell": {"a": 5.611, "c": 12.066}, "sites": [["Li", "2c", "1/3", "2/3", 0.25], ["Tl", "2b", 0, 0, 0], ["Np", "2d", "2/3", "1/3", 0.25], ["F", "12i", 0.0152, 0.3802, 0.1543]], "relaxed_in": "r²SCAN", "starting_structure": "a calculated one from the Alexandria database"}, "ground_state": {"method": "r²SCAN", "program": "dft", "energy_above_hull_meV_per_atom": 82, "magnetic_order": "antiferromagnetic"}, "notes_on_the_results": {"notes": ["Every transition is moved up by 2.13 eV, which makes the least direct gap 4.17 eV, as in HSE06. That is also its band gap.", "The transition across r²SCAN's least direct gap is forbidden or nearly so: its Kane energy 2|p|²/m is under 0.01 eV. No transition at that point up to 3.0 eV higher has a mean Kane energy of 1 eV.", "Direct absorption that is under 1 per μm, but can still matter in a thick piece, begins at the least direct gap of 4.17 eV.", "Some polarisation reaches 1 per μm at 4.33 eV, but from 4.37 to 5.33 eV none does, and only at 6.22 eV do they all. By axis, it is first reached at 6.21 eV across c and 6.19 eV along c. In between, the strongest absorption falls back to 0.00 per μm, at 4.82 eV.", "Up to 11 eV, the mean ε₂, smoothed by 0.1 eV, has peaks of 0.16 at 6.5 eV, 3.7 at 8.7 eV and 4.2 at 9.7 eV.", "The shift exceeds the gap that it corrects, so the strength of the absorption near the edge is uncertain. Where that absorption is strong, the index is uncertain too, even at long wavelengths. In a magnet one shift for all transitions is crude, and those within an ion's own shell, which colour many such crystals, are missing. With Tl and Np, spin–orbit coupling could lower the edge by anything from almost nothing to about 1.2 eV, and no value from this spectrum is corrected for that. If p, d or f levels of Tl and Np form a band edge, spin–orbit coupling mixes them, which can brighten a weak or forbidden transition, though not one that parity forbids, and can shrink the spread between polarisations. r²SCAN misplaces the f levels of Np, so the transitions from or to them are unreliable.", "A weaker band lies below the main absorption, and the onset at 1 per μm may be either's.", "The remaining notes are on the crystal's structure and ground state.", "The ground state's band edges weren't searched for again with spin–orbit coupling, so its gap with that may be too wide."]}, "run_times": {"this_property": ["HSE06 single point with band energies, 2 runs (36 atoms, 16 k-points, bands at 4 k-points, spin-polarised): 15 to 45 min each on 32 vCPUs (Intel Xeon).", "PBEsol+U single point, 2 runs (36 atoms, 6 k-points, spin-polarised): 65 s to 13 min each on 4 vCPUs (Intel Xeon).", "PBEsol+U search for the lowest filling of the orbitals (36 atoms, 6 k-points, spin-polarised, light settings): 18 min on 4 vCPUs (Intel Xeon).", "r²SCAN single point with independent-particle optics (36 atoms, 72 k-points, 177 empty bands, k·p interpolation between the k-points, spin-polarised): 2.4 h on 16 vCPUs (Intel Xeon).", "r²SCAN single point with independent-particle optics (36 atoms, 72 k-points, 1 k-point for the optics, 104 empty bands, spin-polarised): 17 min on 32 vCPUs (Intel Xeon).", "Together these used 82 vCPU-hours."]}}